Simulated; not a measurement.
{"formula": "Y3FeIn3Ge2", "space_group": "P-62m", "property": "orbital make-up of the electronic states", "method": {"name": "r²SCAN, with Löwdin's projections of the states", "program": "our DFT code", "known_error": "In our tests on 61 crystals, our DFT code and VASP agreed within 0.05 eV on a centre and 1 point on a share nine times in ten, but another choice of orbitals often changes a share by 10 to 60% of itself, and typically moves a centre by 0.1 eV, or by 0.3 for an early metal's d and 0.7 for a metal's p."}, "notes": ["Our DFT code projects the states on free atoms' orbitals, made orthogonal by Löwdin's method, and our own script averages over energy, so counts and shares are approximate.", "A shell's centre is the mean energy of the middle 80% of its filled states, over all its element's atoms, and its marks are the means around their 10% and 90% points. Its count includes its share of the bonds, so a formally empty shell has one too.", "Energies are from the Fermi level, and states are counted down to −12 eV, or −17 for Y 4d, In 5s, In 5p, Ge 4s and Ge 4p. A shell may have gaps between its marks, so its centre is a mean and needn't be a level. Weight in a distant band can pull a mark far out, and the centre too.", "Densities of states are of both spins, and are converged to about 5%, except beside narrow peaks and in dips. Those at the Fermi level are averaged over about 0.1 eV, so beside a steep edge they take in its tail.", "The rest of the states lies in shells that aren't named, such as most elements' outer s, or in no orbital, as between the atoms. Most metals' empty p shells aren't projected on, so their neighbours' counts and shares take in part of that weight.", "The d shell of Y is wide enough to take in part of the neighbours' states, so its weight in the filled states and at the Fermi level can be too high.", "These states are calculated without spin–orbit coupling, which would split In 5p.", "The remaining notes are on the crystal's structure and ground state.", "r²SCAN puts the magnetic metals Cr, Fe and Co too low in energy beside many of their compounds, so one that has been made can seem unstable, most of all where that element is among its competing phases.", "r²SCAN can give a metal moments that are too large, or that the real one lacks, and can choose the wrong order."], "structure": {"cell": {"a": 7.337, "c": 4.237}, "sites": [["Y", "3f", 0.406, 0, 0], ["Fe", "1a", 0, 0, 0], ["In", "3g", 0.7604, 0, 0.5], ["Ge", "2d", "1/3", "2/3", 0.5]], "relaxed_in": "r²SCAN", "starting_structure": "a calculated one from the Alexandria database"}, "values": {"filled_shells": {"Y 4d": {"electrons_per_atom": 2.1, "centre_eV": -2.38, "lower_mark_eV": -7.1, "upper_mark_eV": -0.5}, "Fe 3d": {"electrons_per_atom": 6.8, "centre_eV": -2.02, "lower_mark_eV": -3.2, "upper_mark_eV": -0.3}, "In 5s": {"electrons_per_atom": 1.1, "centre_eV": -6.13, "lower_mark_eV": -9.3, "upper_mark_eV": -2.0}, "In 5p": {"electrons_per_atom": 2.2, "centre_eV": -3.27, "lower_mark_eV": -8.1, "upper_mark_eV": -0.9}, "Ge 4s": {"electrons_per_atom": 1.3, "centre_eV": -8.84, "lower_mark_eV": -10.1, "upper_mark_eV": -4.5}, "Ge 4p": {"electrons_per_atom": 3.1, "centre_eV": -2.77, "lower_mark_eV": -5.8, "upper_mark_eV": -1.0}}, "states_at_the_fermi_level_per_eV_per_atom": 0.32, "mean_states_per_eV_per_atom_in_ranges_from_the_fermi_level": {"−1.5 to 0 eV": 0.54, "−0.3 to 0 eV": 0.55, "0 to 0.3 eV": 0.31, "0 to 1.5 eV": 0.57}, "shares_at_the_fermi_level_percent": {"Fe 3d": 41, "Y 4d": 39, "In 5p": 9, "Ge 4p": 4, "In 5s": 2, "the rest": 6}, "states_at_the_fermi_level_per_eV_per_atom_of_its_element": {"Y 4d": 0.37, "Fe 3d": 1.19, "In 5s": 0.016, "In 5p": 0.084, "Ge 4s": 0.003, "Ge 4p": 0.051}}, "ground_state": {"method": "r²SCAN", "program": "our DFT code", "energy_above_hull_meV_per_atom": 70, "magnetic_order": "antiferromagnetic"}, "notes_on_the_results": {"notes": ["Within 1.5 eV of the Fermi level the density of states, per eV and atom and averaged over about 0.1 eV, is highest (0.94) at +1.35 eV. Within 1.5 eV of the Fermi level it is lowest (0.30) at +0.05 eV."]}, "run_times": {"this_property": ["Our DFT code, r²SCAN single point with density of states (18 atoms, 180 k-points, 968-point k-mesh for the density of states, spin-polarised): 2.8 min on 16 vCPUs (AMD EPYC)."]}}